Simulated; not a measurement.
{"formula": "CeSb", "space_group": "P4/mmm", "property": "magnetic moments under pressure", "method": {"name": "r²SCAN+rVV10, from cells of slightly less and more volume with the shape and atoms relaxed, at 0 K", "program": "dft", "known_error": "In our tests of r²SCAN on three strongly magnetic metals, the net moment's fall with pressure was within 12% of the measured one in two of them, but three times too small in YFe₂, and in 29 crystals whose d ln m/d ln V was 1 or more, another meta-GGA found no magnetic order in half, and typically differed by a factor of two in the rest."}, "notes": ["The values leave out spin–orbit coupling.", "The remaining notes are on the crystal's structure and ground state.", "A real form can lie above another if it is made at high pressure or temperature. DFT can also misrank two forms, as r²SCAN puts rutile above anatase, and hcp Co above bcc.", "r²SCAN leaves the 4f electron of trivalent Ce at the Fermi level, which can make an insulator a metal. A partly filled 4f shell has several states in r²SCAN, and a calculation can end in one that is up to 0.1 eV per atom above the lowest.", "r²SCAN+rVV10 can give a metal moments that are too large, or that the real one lacks, and can choose the wrong order."], "caution": "Some of these results are doubtful; see the notes after them.", "values": {"log_moment_slope_with_log_volume": 0.51, "hydrostatic_bulk_modulus_GPa": 60.5}, "measured": ["Measured on CeSb (Fm-3m): bulk modulus 71.5 GPa (powder, high-pressure X-ray diffraction)."], "structure": {"cell": {"a": 4.065, "c": 3.482}, "sites": [["Ce", "1a", 0, 0, 0], ["Sb", "1d", 0.5, 0.5, 0.5]], "relaxed_in": "r²SCAN+rVV10", "starting_structure": "a calculated one from the Materials Project"}, "ground_state": {"method": "r²SCAN+rVV10", "program": "dft", "energy_above_hull_meV_per_atom": 267, "magnetic_order": "antiferromagnetic"}, "notes_on_the_results": {"notes": ["With 2% less and more volume (steps of 0.02 in ln V), and the shape and atoms relaxed, in the same magnetic order, the pressure changes by +1.26 and −1.16 GPa, which is a bulk modulus of 60.5 GPa. Each 1% of volume changes a by 0.32% and c by 0.37%.", "The integral of the spin density's size, which is 0.74 μB per atom, changes by −1.05% when squeezed and by +1.00% when stretched, so d ln m/d ln V is 0.51.", "Its elastic constants didn't settle whether the structure is mechanically stable, and these results are for it with its symmetry kept.", "The remaining notes are on the crystal's structure and ground state.", "The crystal lies 267 meV per atom above another structure of this formula, one from the Materials Project in space group Fm-3m.", "Spin–orbit coupling takes the ground state's density of states at the Fermi level from 0.74 to 0.90 per eV per atom. So large a change may come from a sharp peak, and is then unreliable."]}, "run_times": {"this_property": ["r²SCAN+rVV10 relaxation in a fixed cell, 8 runs (4 atoms, 1,848 k-points, spin-polarised, 1 step): 30 to 96 s each on 16 vCPUs, summing to 8.2 min."]}}